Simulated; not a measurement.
{"title": "A matched pair for the selective deposition of Ru: RuO₄, with BuSH as the inhibitor, on TiN(100) and on Si₃N₄", "precursor": "RuO₄ [ruthenium tetroxide]", "inhibitor": "BuSH [butanethiol]", "co-reactant": "H₂ [hydrogen]", "series": ["Selective deposition: each precursor, after BuSH [butanethiol], on two surfaces. The first is bare TiN(100), and the second is amorphous Si₃N₄ with 4.3 NH₂ and 4.3 NH per nm²", "Selective deposition: RuO₄ [ruthenium tetroxide], after each inhibitor, on two surfaces. The first is bare TiN(100), and the second is amorphous Si₃N₄ with 4.3 NH₂ and 4.3 NH per nm²"], "method": "Plane-wave PAW DFT, on periodic slabs. Learned potentials quenched any glass and proposed the poses and paths, and r²SCAN+rVV10 refined the lowest, so it gives the structures, bond lengths and charges. The other functionals' energies are single points on those structures, with hybrids only where the slab has a gap. A lower pose or path may exist, and only a few sorts of first reaction were searched. On a layer those were up to three sorts at what is left of the surface, and one attack on the inhibitor.", "known_errors": "Such calculations failed our test of whether they predict a measured selectivity. A kinetic rule, which we fixed beforehand, turned their energies into a call of growth on one surface, on the other, or with no selectivity. It was right for 22 of 50 published cases (44%), where always saying “no selectivity” is right for 25. Of the 25 selective cases it got 6 and had 3 backwards, and it called 9 of the other 25 selective. Where all the functionals agreed it was right for 19 of 38. On 24 further cases it got 11, as does that same guess. This tests the slabs, the energies and that rule together, and says nothing of any one energy's accuracy. The simpler comparisons of rates that are given here weren't tested themselves, and neither they nor the methods' agreement should be read as a forecast of whether or where a film grows. Each surface is one small, ideal patch, which is taken to stay as it is. A rate is that of the most reactive site that was found, however scarce, so a face with few such sites can seem as reactive as one with many. Steps, grain boundaries, dirt, later reactions, the precursor's decomposition in the gas and the growth of nuclei are left out, so a ratio of first steps' rates isn't a film's selectivity. This method's transition states missed our check against measurements: r²SCAN+rVV10 put 18 of 19, mostly of small molecules on silicon and metals, lower against the gas than experiments do, and was off by 0.38 eV on average (76% of their mean size, or 3.7 decades in a rate at 250 °C), and rev-vdW-DF2 by 0.30 eV (59%). A second check judged r²SCAN+rVV10's mean errors by pass marks that we fixed beforehand. Its measurements are mostly of small molecules, and its desorptions mostly of weakly bound ones, near 200 K. The 55 free-energy barriers to desorption from metals were 22% off, mostly too high, which passes, but is no better than guessing one value for all (rev-vdW-DF2 was 30% off, mostly too low, and misses). Without Au and Ag r²SCAN+rVV10's error is 32%, which would miss. The 31 on bare oxides and graphite were 18% off, which passes (rev-vdW-DF2 was 29% off, and misses). The 20 prefactors of desorption were 1.5 decades off, mostly too high, which only just passes, but is no better than guessing one value for all. The 16 free-energy barriers to a first reaction on metals were 26% off, mostly too low, which misses (rev-vdW-DF2 was 26% off, mostly too low, and misses). The 14 free-energy barriers to a layer's decomposition on metals were 51% off, mostly too high, which misses, and is no better than guessing one value for all (rev-vdW-DF2 was 50% off, and misses). The worst was four times too high, in a perfect layer that left its fragments no free site, and 3 more layers gave no value. The 10 chances that a precursor reacts at a collision were 4.2 decades off, too high in 8, which misses, and is no better than guessing one value for all (rev-vdW-DF2 was 4.0 decades off, too high in 8, and misses). About half of those references are our estimates from the dose that saturates a face, whereas the calculation is for its best site. The 12 chances that H₂ or CH₄ reacts at a collision with a metal were 1.6 decades off, too high in 12, which passes (rev-vdW-DF2 was 1.0 decades off, too high in 10, and passes). The 43 full layers' densities were 27% off, which misses. On metals the outcome was right for 42 of 43 molecules that react on heating, and 18 of 27 that leave whole, which misses. Another 5 of its slowest cases hadn't ended. No rate was checked for a precursor of Mo, Ru or Hf, on a native oxide, or for any precursor on a layer. The Si₃N₄ slab isn't in its lowest form. The values here count from the slab as it was prepared, unless they say otherwise.", "definitions": "Energies are electronic ones, in eV, with no zero-point term. A binding energy, a top and a reaction energy count from the surface and the molecule apart, and are negative where they lie lower. A reaction's top is its highest saddle, or what stands in for one, and its products may lie higher still. Its barrier is that top above the whole molecule's bound state, as it's given. No barrier was searched between that state and the gas or a path's start, so the desorption barrier is taken as the binding's size. A reaction's values are those of the site where its path was followed, and its product may lie lower at another. A table of the fastest reaction's rates takes each method's own fastest at each temperature. But on a layer each reaction's way in from the gas was followed too, and gives the top where it's the harder step. A layer's loss counts from the intact layer, with any co-reactant apart. It's that of one of the better-held molecules, so a weaker one may go sooner, and the last ones later. A method that has no value for it is given r²SCAN+rVV10's in the fates. Those and the uptakes are a freshly dosed layer's, before any co-reactant. A star marks what is bound to the surface, and ·H a molecule or ligand that has taken up a hydrogen.", "rates": {"about": "Rates are by transition-state theory, from each named method's energies on r²SCAN+rVV10's structures, with a value for each temperature. The spread is the range of the methods' logarithms. rev-vdW-DF2 and optB88-vdW are close kin, so their agreement shows little. Gases are ideal, with their translation, rigid rotation, symmetry number and spin. Calculated vibrations are r²SCAN+rVV10's harmonic ones, of the whole molecule and of the surface's light atoms that it engages. A small imaginary one counts as real, and any under 50 cm⁻¹ is raised to that. Vibrations from the clean face are r²SCAN+rVV10's harmonic ones for the same sort of state without the inhibitor, so they leave out any entropy that crowding takes. Estimated vibrations come from a rule of ours, which turns a gas's rigid motions into soft vibrations and is fitted to calculated ones, so their prefactors are only typical ones. On 919 calculated states, most of them outside that fit, it misses the free energy's thermal part by 12% on average (about 13-fold in a rate at 280 °C), and by far more with bulky ligands, so it's shifted to match a like calculated state where there is one. Every site is taken to cover 0.2 nm², to match the calculated one, to ignore its neighbours and to trap each molecule that strikes it while it's empty. Desorption follows from that by detailed balance. “At once” marks a constant over kT/h, about 10¹³ s⁻¹, where this theory fails and no spread is given. A reaction's rate is how fast an unreacted site is converted for good, if that were its only reaction. A product can fall back until its by-product leaves, or until a further step uses it up, which is assumed to take a second. Only the time that a site spends unreacted is counted, so a rate can exceed that step's. A layer's group that leaves as a molecule counts as lost only once it's in the gas. An H atom that splits off an arriving molecule on a metal is assumed not to return. The rate includes the wait for a molecule, so it can't exceed the collisions, and methods that all reach that limit may still differ on the barrier. Tunnelling, other conformers and a weakly bound molecule's free gliding are left out, so the spread isn't the whole error. These are single steps on an ideal face, and not rates of growth.", "celsius": [150, 250, 350], "pressures_Pa": {"precursor": 10, "inhibitor": 100, "co-reactant": 100}}, "surfaces": {"TiN(100)": {"is": "bare TiN(100)", "work_function_eV": {"r²SCAN+rVV10": 2.79}}, "Si₃N₄": {"is": "amorphous Si₃N₄ with 4.3 NH₂ and 4.3 NH per nm²", "note": "This is one patch of 1.2 nm² of one glass, whose sites differ from each other and from other patches'. Its top has tetrahedra that share an edge, which may be unusually reactive.", "slab's_band_edges_from_the_vacuum_eV": {"r²SCAN+rVV10": {"highest_filled": -4.53, "lowest_empty": -0.76}, "HSE06-D3(BJ)": {"highest_filled": -5.15, "lowest_empty": -0.75}}}}, "precursor_on_the_clean_surfaces": {"TiN(100)": {"cell": "1.16 nm², 104 atoms before the gas, 3×3 k-points and 540 eV", "doubts": ["Some of these results are doubtful; see the notes after them."], "whole_molecule": {"held_by": "4 bonds between its O and the face's Ti and 1 bond between its Ru and the face's N", "shortest_distances_Å": {"its O to the face's Ti": 1.73, "its Ru to the face's N": 1.98}, "its_most_stretched_bond": "Ru–O, by 22%", "bader_charge_of_the_bound_molecule_e": -2.63, "binding_energy_eV": {"r²SCAN+rVV10": -8.75, "rev-vdW-DF2": -7.29, "optB88-vdW": -7.72, "spread": "1.46 eV (17%)"}, "vibrations": "calculated", "desorption": {"log10_rate_constant_per_second": {"r²SCAN+rVV10": [-85.8, -66.1, -52.7], "rev-vdW-DF2": [-68.4, -51.9, -40.8], "optB88-vdW": [-73.5, -56.1, -44.3], "spread": [17.4, 14.2, 11.9]}}}, "fastest_reaction_by_r²SCAN+rVV10_at_250_C": {"equation": "RuO₄ → RuO₂* + O* + O*, in which further bonds part too", "doubts": ["Some of these results are doubtful; see the notes after them."], "sort": "scission of its Ru–O bond", "lengths_at_its_top_Å": {"Ru–O, parting": 2.93}, "bader_charge_of_the_gas's_atoms_at_its_end_e": -3.13, "reaction_energy_eV": {"r²SCAN+rVV10": -7.85, "rev-vdW-DF2": -6.43, "optB88-vdW": -6.95, "spread": "1.42 eV (18%)"}, "vibrations": "calculated", "notes_on_the_results": {"doubts": ["By r²SCAN+rVV10 at 250 °C its product mostly falls back, so its rate rests on the assumed further step, and would be higher if that is quicker.", "One of its bonds parts where no saddle was located, so its saddle is that of another stage.", "Bonds other than its own changed too, and the energies include that."]}}, "notes_on_the_results": {"doubts": ["The bound molecule has a bond far longer than in the gas (Ru–O, by 22%), so it's only loosely called whole."]}}, "Si₃N₄": {"cell": "1.16 nm², 105 atoms before the gas, 1×1 k-points and 540 eV", "doubts": ["Some of these results are doubtful; see the notes after them."], "whole_molecule": {"held_by": "2 bonds between its O and the face's Si and 2 bonds between its Ru and the face's N", "shortest_distances_Å": {"its O to the face's Si": 1.71, "its Ru to the face's N": 2.25}, "its_most_stretched_bond": "Ru–O, by 12%", "bader_charge_of_the_bound_molecule_e": -1.37, "binding_energy_eV": {"r²SCAN+rVV10": -1.02, "rev-vdW-DF2": -0.7, "optB88-vdW": -0.89, "HSE06-D3(BJ)": -0.78, "spread": "0.32 eV (31%)"}, "vibrations": "calculated", "desorption": {"log10_rate_constant_per_second": {"r²SCAN+rVV10": [6.9, 9.0, 10.4], "rev-vdW-DF2": [10.8, 12.2, 13.1], "optB88-vdW": [8.5, 10.3, 11.5], "HSE06-D3(BJ)": [9.8, 11.4, 12.4], "spread": [3.9, 3.2, 2.7]}}}, "fastest_reaction_by_r²SCAN+rVV10_at_250_C": {"equation": "RuO₄ → RuO₄*, with new covalent bonds", "doubts": ["Some of these results are doubtful; see the notes after them."], "sort": "a reaction in which the face's Si–N bond parts", "lengths_at_its_top_Å": {"Si–N, parting": 2.58, "O–N, forming": 2.94, "O–Si, forming": 3.66}, "bader_charge_of_the_gas's_atoms_at_its_end_e": -1.26, "reaction_energy_eV": {"r²SCAN+rVV10": -1.44, "rev-vdW-DF2": -0.91, "optB88-vdW": -1.12, "HSE06-D3(BJ)": -1.99, "spread": "1.08 eV (75%)"}, "vibrations": "calculated and estimated", "notes_on_the_results": {"doubts": ["Its top has no imaginary vibration among the atoms that were moved, so it's very flat, or needs more of the face to move.", "Its reaction energy is that of a lower form of the product, to which no way was calculated."]}}, "other_reactions": [{"equation": "N–H* + RuO₄ → N–RuO₃(OH)*", "doubts": ["Some of these results are doubtful; see the notes after them."], "r²SCAN+rVV10": {"reaction_energy_eV": -0.33}, "notes_on_the_results": {"doubts": ["At 250 °C its product mostly falls back.", "The total spin changes on its way, and that crossing wasn't calculated.", "A path with a saddle 0.94 eV lower was passed over, for its poorer product or its other stages."]}}], "notes_on_the_results": {"doubts": ["In r²SCAN+rVV10 both the bound molecule and the face have gained spin, so an electron has probably moved between them, and the binding includes that.", "D3's coefficients for Ru switch near these structures, by a step of about 0.11 eV for each such atom, so HSE06-D3(BJ)'s values are less sure.", "The program warned of the electronic state or energy of the bound molecule (changed order)."]}}}, "inhibitor_on_the_clean_surfaces": {"TiN(100)": {"cell": "1.16 nm², 104 atoms before the gas, 3×3 k-points and 510 eV", "whole_molecule": {"held_by": "1 bond between its S and the face's Ti", "shortest_distances_Å": {"its S to the face's Ti": 2.68}, "bader_charge_of_the_bound_molecule_e": -0.04, "binding_energy_eV": {"r²SCAN+rVV10": -1.06, "rev-vdW-DF2": -0.93, "optB88-vdW": -1.07, "spread": "0.14 eV (13%)"}, "vibrations": "calculated", "desorption": {"log10_prefactor_per_second_at_250_C": 17.6, "log10_rate_constant_per_second": {"r²SCAN+rVV10": [6.0, 8.3, 9.8], "rev-vdW-DF2": [7.6, 9.6, 10.8], "optB88-vdW": [5.9, 8.2, 9.7], "spread": [1.7, 1.4, 1.1]}}}, "fastest_reaction_by_r²SCAN+rVV10_at_250_C": {"equation": "BuSH → SBu* + H*, by S–H scission, with the H going to the face's N", "doubts": ["Some of these results are doubtful; see the notes after them."], "sort": "scission of its S–H bond at the face's N", "lengths_at_its_top_Å": {"S–H, parting": 1.55, "H–N, forming": 1.45}, "bader_charge_of_the_gas's_atoms_at_its_end_e": -0.27, "vibrations": "calculated and estimated", "log10_prefactor_per_second_at_250_C": 13.4, "notes_on_the_results": {"doubts": ["By r²SCAN+rVV10 at 250 °C its H could return within a second, so its rate holds only if that H is carried off."]}}, "other_reactions": [{"equation": "BuSH → SBu* + H*, by S–H scission, on the face's metal atoms"}, {"equation": "BuSH → SH* + C₄H₉*"}]}, "Si₃N₄": {"cell": "1.16 nm², 105 atoms before the gas, 1×1 k-points and 510 eV", "whole_molecule": {"held_by": "1 hydrogen bond between its H and the face's N and 1 hydrogen bond between its S and the face's H", "shortest_distances_Å": {"its H to the face's N": 2.03, "its S to the face's H": 2.5}, "bader_charge_of_the_bound_molecule_e": -0.04, "binding_energy_eV": {"r²SCAN+rVV10": -0.77, "rev-vdW-DF2": -0.71, "optB88-vdW": -0.87, "HSE06-D3(BJ)": -0.88, "ωB97M-V": -0.77, "spread": "0.17 eV (22%)"}, "vibrations": "calculated", "desorption": {"log10_prefactor_per_second_at_250_C": 17.4, "log10_rate_constant_per_second": {"r²SCAN+rVV10": [9.4, 10.9, 11.9], "rev-vdW-DF2": [10.1, 11.5, 12.4], "optB88-vdW": [8.2, 9.9, 11.1], "HSE06-D3(BJ)": [8.0, 9.8, 11.0], "ωB97M-V": [9.4, 10.9, 11.9], "spread": [2.1, 1.7, 1.4]}}}, "fastest_reaction_by_r²SCAN+rVV10_at_250_C": {"equation": "NH₂* + BuSH → SBu* + NH₃", "sort": "condensation of its S–H with the face's N–H group", "lengths_at_its_top_Å": {"S–H, parting": 2.42, "H–N, forming": 1.02, "Si–S, forming": 2.84}, "reaction_energy_with_the_by_product_in_the_gas_eV": {"r²SCAN+rVV10": -0.19, "rev-vdW-DF2": -0.22, "optB88-vdW": -0.29, "HSE06-D3(BJ)": -0.34, "ωB97M-V": -0.2, "spread": "0.15 eV (79%)"}, "the_same_with_the_product_settled_to_a_lower_form_which_the_rates_do_not_use_eV": {"r²SCAN+rVV10": -0.32, "rev-vdW-DF2": -0.33, "optB88-vdW": -0.42, "HSE06-D3(BJ)": -0.46, "ωB97M-V": -0.36, "spread": "0.14 eV (44%)"}, "desorption_barrier_of_the_by_product_eV": {"r²SCAN+rVV10": 0.54, "rev-vdW-DF2": 0.51, "optB88-vdW": 0.57, "HSE06-D3(BJ)": 0.56, "ωB97M-V": 0.55, "spread": "0.06 eV (11%)"}, "vibrations": "calculated", "log10_prefactor_per_second_at_250_C": 11.6}, "other_reactions": [{"equation": "BuSH → SBu* + H*, by S–H scission, opening one of the face's Si–N bonds", "notes_on_the_results": {"doubts": ["At 250 °C its product mostly falls back."]}}]}}, "inhibitor_layers": {"TiN(100)": {"form": "a layer of C₄H₉S from BuSH, held by S–Ti bonds (BuSH → C₄H₉S* + ½ H₂)", "doubts": ["Some of these results are doubtful; see the notes after them."], "molecules_in_the_cell": 10, "molecules_per_nm2": 5.6, "height_Å": 7.6, "bonds_to_the_face": {"S–Ti": {"for_each_molecule": 1.8, "mean_Å": 2.59}}, "share_of_the_face_hidden_from_above": 1.0, "widest_opening_from_above_Å": 0.1, "widest_opening_with_one_missing_Å": 0.3, "energy_of_adding_the_first_eV": {"r²SCAN+rVV10": -1.57, "rev-vdW-DF2": -1.33, "optB88-vdW": -1.49, "spread": "0.24 eV (15%)"}, "loss_by_heat": {"equation": "C₄H₉S* → C₄H₉* + S*", "doubts": ["Like thiolates on this face pass their alkyl to a neighbour's S, over far lower tops. No such path was calculated here, so the layer may go sooner than this.", "Some of these results are doubtful; see the notes after them."], "reaction_energy_eV": {"r²SCAN+rVV10": 2.25, "rev-vdW-DF2": 2.47, "optB88-vdW": 2.38, "spread": "0.22 eV (10%)"}, "vibrations": "calculated and estimated", "notes_on_the_results": {"doubts": ["By r²SCAN+rVV10 at 250 °C its product mostly falls back, so its rate of crossing is an upper limit on its decomposing by this path.", "A stretch of its way has no located saddle, and a higher one may lie there.", "In C₄H₉S* → C₄H₉* + S* nothing was followed to the gas. Its products lie where the path ended, which may be far above their lowest places. So the molecule may decompose nearly as fast as it crosses that top.", "The layer is crowded, in that its weakest molecule gains up to 0.6 eV less than a lone one in r²SCAN+rVV10. Any one molecule's loss can relieve that, so a fast loss may only thin the layer."]}}, "loss_by_H₂": {"equation": "C₄H₉S* + H₂ → BuSH + H* (one of its paths)", "doubts": ["Some of these results are doubtful; see the notes after them."], "vibrations": "calculated", "notes_on_the_results": {"doubts": ["A stretch of its way has no located saddle, and a higher one may lie there.", "This is of H₂'s binding. No bound state of the whole molecule was found.", "The layer is crowded, in that its weakest molecule gains up to 0.6 eV less than a lone one in r²SCAN+rVV10. Any one molecule's loss can relieve that, so a fast loss may only thin the layer."]}}, "notes_on_the_results": {"doubts": ["The program warned of the cell with 8 molecules (density in vacuum).", "The program warned of the cell with 10 molecules (density in vacuum).", "The program warned of the cell with 11 molecules (density in vacuum)."]}}, "Si₃N₄": {"height_Å": 4.0, "bonds_to_the_face": {"S–Si": {"for_each_molecule": 1.0, "mean_Å": 2.16}}, "share_of_the_face_hidden_from_above": 0.75, "widest_opening_with_one_missing_Å": 5.9, "face's_protons_left_in_the_cell": {"N–H": 9}, "energy_of_adding_the_first_eV": {"r²SCAN+rVV10": -0.42, "rev-vdW-DF2": -0.42, "optB88-vdW": -0.54, "HSE06-D3(BJ)": -0.61, "ωB97M-V": -0.45, "spread": "0.19 eV (45%)"}, "notes_on_the_results": {"doubts": ["By r²SCAN+rVV10 this form wouldn't be taken up in 100 s at 100 Pa and then stay for a second, between 100 and 300 °C, so the layer may not form."]}}}, "precursor_on_a_full_layer": {"TiN(100)": {"cell": "1.78 nm², with 300 atoms in the slab and its layer, 2×2 k-points and a cutoff of 540 eV", "whole_molecule": {"held_by": "no bond or hydrogen bond, going by distances", "shortest_distances_Å": {"its O to an inhibitor's H": 2.31}, "height_of_its_Ru_above_the_undisturbed_layer's_highest_heavy_atom_Å": 2.4, "bader_charge_of_the_bound_molecule_e": -0.39, "binding_energy_eV": {"r²SCAN+rVV10": -0.6, "rev-vdW-DF2": -0.47, "optB88-vdW": -0.61, "spread": "0.14 eV (23%)"}, "vibrations": "estimated", "desorption": {"log10_prefactor_per_second_at_250_C": 15.4, "log10_rate_constant_per_second": {"r²SCAN+rVV10": [9.5, 10.7, 11.4], "rev-vdW-DF2": [11.2, 12.0, 12.5], "optB88-vdW": [9.4, 10.6, 11.3], "spread": [1.8, 1.4, 1.2]}}}, "notes_on_the_results": {"doubts": ["The search met a form of the layer that lies 0.61 eV below the one that it was given, and its energies count from that."]}}, "Si₃N₄": "It wasn't calculated, since this layer isn't shown to stay at any of these temperatures, by any of the methods."}, "precursor_on_a_layer_with_one_molecule_missing": {"TiN(100)": {"cell": "1.78 nm², with 286 atoms in the slab and its layer, 2×2 k-points and a cutoff of 540 eV", "doubts": ["Some of these results are doubtful; see the notes after them."], "not_searched": ["No further reaction was searched, since in the learned potential the precursor reacts freely with the face itself."], "whole_molecule": {"held_by": "the charge that it has traded with the surface, with no bond or hydrogen bond, going by distances", "shortest_distances_Å": {"its O to an inhibitor's H": 2.45}, "height_of_its_Ru_above_the_undisturbed_layer's_highest_heavy_atom_Å": 0.9, "bader_charge_of_the_bound_molecule_e": -0.46, "binding_energy_eV": {"r²SCAN+rVV10": -0.86, "rev-vdW-DF2": -0.68, "optB88-vdW": -0.88, "spread": "0.20 eV (23%)"}, "vibrations": "estimated", "desorption": {"log10_prefactor_per_second_at_250_C": 15.4, "log10_rate_constant_per_second": {"r²SCAN+rVV10": [6.4, 8.2, 9.3], "rev-vdW-DF2": [8.6, 9.9, 10.8], "optB88-vdW": [6.3, 8.1, 9.2], "spread": [2.3, 1.8, 1.6]}}}, "notes_on_the_results": {"doubts": ["The bound precursor is partly or wholly an ion, with no bond to the face or the layer. Such ions repel, so this binding holds only for about one to a cell, and doesn't show that they would fill the sites. No hybrid checked that transfer of charge, which semilocal functionals tend to overstate.", "The search met a form of the layer that lies 0.19 eV below the one that it was given, and its energies count from that."]}}, "Si₃N₄": "It wasn't calculated, since this layer isn't shown to stay at any of these temperatures, by any of the methods."}, "comparison": {"about": "These are calculated steps on ideal slabs, and no forecast of whether or where a film grows, even where the methods agree. A rule that we built on such steps called 22 of 50 published cases of selective deposition rightly (44%), where always saying “no selectivity” gets 25. What follows comes from the same states as the rates above. The precursor's uptake is how often an empty site gains it for at least a second. Where the bound molecule stays that long, every collision is assumed to count, less any that a calculated saddle before that state turns back. Otherwise it's the collisions times the chance of its likeliest reaction that leaves its central atom there. It has a range where a product can fall back or carry that atom off, or where the whole molecule, if it ignored its neighbours, would fill most sites but leaves within a second, as the further step that uses that state up takes a second or no time. Where r²SCAN+rVV10 has a by-product leave within that second, its calculated exit is the further step, and gives no range. By our own criterion the inhibitor stays where a lone molecule takes the layer's form within 100 s at 100 Pa, and then can't return to the gas within a second. A form that loses an H to a metal, or an acidic one to a bare metallic nitride's N or a metal's adsorbed O (whose hop to the metal is assumed), stays instead unless it's over 0.2 eV uphill in free energy, with that H adsorbed or gone as H₂ at 0.1 Pa, and always where we lack the H's energy. The layer is then taken to be complete, unless heat removes one of its molecules, or takes one over the top of a scission on a metal (other than a β hydrogen's), within a second, which may only thin it, and the precursor then has no rate. Nor has it where a form that wouldn't last crosses such a top, or loses one of two fragments other than H, sooner than it returns to the gas. Otherwise, where no form stays the surface is taken to be clean, though a few molecules may still break there, and where only another form does, whose layer wasn't calculated, the precursor has no rate. A layer is full by our own cut-off on what a further molecule gains, and a missing molecule's site is as it was before the inhibitor came. Further bonds, cross-links and reactions of a molecule's leftover ligands are left out, and only a few sorts of loss were searched. A form that has given off a by-product is assumed not to return, though on a hydroxylated oxide it might, by taking a neighbouring OH's proton.", "the_inhibitor's_fate": {"TiN(100)": {"note": "These leave out a possible way of decomposing, which wasn't searched.", "r²SCAN+rVV10": ["stays", "stays", "stays"], "rev-vdW-DF2": ["stays", "stays", "stays"], "optB88-vdW": ["stays", "stays", "stays"]}, "Si₃N₄": {"r²SCAN+rVV10": ["reacts too slowly to stay", "reacts too slowly to stay", "reacts too slowly to stay"], "rev-vdW-DF2": ["reacts too slowly to stay", "reacts too slowly to stay", "reacts too slowly to stay"], "optB88-vdW": ["reacts too slowly to stay", "reacts too slowly to stay", "reacts too slowly to stay"], "HSE06-D3(BJ)": ["reacts too slowly to stay", "reacts too slowly to stay", "reacts too slowly to stay"], "ωB97M-V": ["reacts too slowly to stay", "reacts too slowly to stay", "reacts too slowly to stay"]}}, "log10_of_the_precursor's_uptake_on_TiN(100)_over_that_on_Si₃N₄": {"without the inhibitor": {"r²SCAN+rVV10": ["7.5 to 10.4", "6.9 to 9.2", "6.4 to 8.4"], "rev-vdW-DF2": [9.5, 9.0, "7.8 to 10.1"], "optB88-vdW": [7.9, 7.3, "6.7 to 8.4"], "spread": [2.5, 2.1, 1.7]}}, "at_250_C": {"the inhibitor": "By r²SCAN+rVV10, on TiN(100) the inhibitor stays, and on Si₃N₄ it reacts too slowly to stay. On TiN(100) the layer's form lasts only if the H that it loses is carried off. On TiN(100) the layer may decompose far sooner than calculated, by a scission that wasn't searched. On Si₃N₄ the inhibitor would react in about 10^4.7 s, so a longer dose or a slightly lower barrier would leave some of it.", "without the inhibitor": "By r²SCAN+rVV10, on TiN(100) the precursor binds by 8.8 eV and stays, and is assumed to be taken up at every collision, which is an upper limit, as any barrier on its way in is left out. On TiN(100) its bound state already has a bond far longer than in the gas, and so is partly reacted. On Si₃N₄ the precursor is taken up by reacting (RuO₄ → RuO₄*, with new covalent bonds), at about 10^-5 s⁻¹, or at about 10^-3 s⁻¹ if the product of another path (N–H* + RuO₄ → N–RuO₃(OH)*), which can fall back, is used up at once. Its calculated uptake is at least tenfold faster on TiN(100) by all 3 methods."}}, "run_times": {"about": "Measured hours of all the calculations that this pair draws on, most of which other records share. A card is a GPU.", "programs": ["dft", "dft", "PET-MAD-S 1.6.0", "dft-python", "simple-dftd3 1.7"], "r²SCAN+rVV10": {"core_hours": 1961.63}, "rev-vdW-DF2": {"core_hours": 207.13}, "optB88-vdW": {"core_hours": 204.21}, "HSE06-D3(BJ)": {"core_hours": 0.23, "card_hours": 0.15}, "ωB97M-V": {"core_hours": 0.56, "card_hours": 0.13}, "searches, and other runs": {"core_hours": 969.74, "card_hours": 0.23}}}